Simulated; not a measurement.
{"formula": "Ag2CdSnSe2S2", "space_group": "Fmm2", "property": "infrared spectrum", "method": {"name": "r²SCAN+rVV10, from the harmonic vibrations at Γ and the Born charges, with the response to a field in r²SCAN", "program": "dft", "known_error": "In our tests of r²SCAN on 200 measured infrared and Raman lines of 41 crystals, half of the frequencies were within 1.6% and nine in ten within 7%, soft ones worst, but no intensity was compared with a measurement."}, "notes": ["By symmetry, the optical modes are 3A2, seen in Raman spectra alone; and 6A1 + 6B1 + 6B2, seen in both Raman and infrared spectra.", "The lines are at their harmonic, transverse frequencies. Stability away from Γ wasn't calculated. Only some are described one by one, mostly the strongest. Intensities are areas, averaged over directions and for a mole of the formula as it's written. A relative one has the largest as 100. Brackets give the direction of the field that is absorbed. Only the main shares of the kinetic energy are given. A line with no motion named may still stretch bonds.", "The remaining notes are on the crystal's structure and ground state.", "The ground state's two gaps alone don't show whether spin–orbit coupling has inverted the bands.", "r²SCAN+rVV10 puts Cu's and Ag's filled d levels too high, so such a compound's gap is typically 0.6 to 1.1 eV too narrow, and can close."], "caution": "Some of these results are doubtful; see the notes after them.", "values": {"infrared_active_lines": 18, "strongest_line_cm-1": 317, "its_intensity_km_per_mol": 353, "total_intensity_km_per_mol": 1607, "highest_polar_longitudinal_frequency_cm-1": 337, "lines": [{"frequency_cm-1": 22, "symmetry": "B1 (∥ a)", "relative_intensity": 0, "raman_active": true, "kinetic_energy": "Ag 37%, Cd 33%"}, {"frequency_cm-1": 126, "symmetry": "B1 (∥ a)", "relative_intensity": 16, "raman_active": true, "kinetic_energy": "Ag 35%, Cd 27%, Se 19%"}, {"frequency_cm-1": 139, "symmetry": "B1 (∥ a)", "relative_intensity": 12, "raman_active": true, "kinetic_energy": "Se 49%, Ag 23%, Sn 20%"}, {"frequency_cm-1": 170, "symmetry": "B2 (∥ b)", "relative_intensity": 42, "raman_active": true, "kinetic_energy": "Se 70%, Cd 23%"}, {"frequency_cm-1": 179, "symmetry": "A1 (∥ c)", "relative_intensity": 11, "raman_active": true, "kinetic_energy": "Se 79%, Cd 18%"}, {"frequency_cm-1": 218, "symmetry": "B2 (∥ b)", "relative_intensity": 81, "raman_active": true, "kinetic_energy": "S 48%, Sn 25%, Se 19%", "motion": "stretches Ag–S"}, {"frequency_cm-1": 244, "symmetry": "B1 (∥ a)", "relative_intensity": 70, "raman_active": true, "kinetic_energy": "S 84%"}, {"frequency_cm-1": 255, "symmetry": "A1 (∥ c)", "relative_intensity": 47, "raman_active": true, "kinetic_energy": "S 89%"}, {"frequency_cm-1": 317, "symmetry": "B1 (∥ a)", "relative_intensity": 100, "raman_active": true, "kinetic_energy": "S 81%, Sn 18%", "motion": "stretches Sn–S"}, {"frequency_cm-1": 324, "symmetry": "A1 (∥ c)", "relative_intensity": 48, "raman_active": true, "kinetic_energy": "S 87%", "motion": "stretches Sn–S"}], "all_absorbing_lines_cm-1": [22, 29, 53, 60, 61, 114, 117, 126, 139, 170, 179, 217, 218, 235, 244, 255, 317, 324], "their_relative_intensities": [0, 0, 0, 0, 1, 6, 9, 16, 12, 42, 11, 9, 81, 3, 70, 47, 100, 48]}, "structure": {"cell": {"a": 8.15, "b": 8.374, "c": 12.09}, "sites": [["Ag", "8b", 0.25, 0.25, 0], ["Cd", "4a", 0, 0, 0.2307], ["Sn", "4a", 0, 0, 0.7364], ["Se", "8c", 0, 0.2444, 0.8605], ["S", "8d", 0.2376, 0, 0.6143]], "relaxed_in": "r²SCAN+rVV10", "starting_structure": "a calculated one from the Open Quantum Materials Database"}, "ground_state": {"method": "r²SCAN+rVV10", "program": "dft", "energy_above_hull_meV_per_atom": 24, "magnetic_order": "none"}, "notes_on_the_results": {"notes": ["The second strongest line, at 218 cm⁻¹, is 81% as strong as the strongest, so a small error could make them change places.", "The Born charges, as means over directions and each element's atoms, are 1.22 for Ag, 2.33 for Cd, 3.02 for Sn, −1.78 for Se and −2.11 for S.", "Spin–orbit coupling may invert the bands, and these values, which leave it out, could then be far off."]}, "run_times": {"this_property": ["r²SCAN+rVV10 finite-difference Γ-point phonons with their ground state (8 atoms, 180 k-points): 5.0 min on 16 vCPUs (Intel Xeon).", "r²SCAN DFPT permittivity and Born charges with their ground state (8 atoms, 180 k-points, 2,560-point k-mesh for the field's response in a reduced basis): 12 min on 32 vCPUs (AMD EPYC).", "Together these used 7.5 vCPU-hours."]}}